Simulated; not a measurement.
{"material": "amorphous SiO₂/largely crystalline HfO₂ with an oxide layer of 75% La and 25% Dy", "family": "dipole layers between amorphous silica and largely crystalline hafnia", "design": {"dopant": "La", "codopant": "Dy", "share": 25}, "added_cations_1e14_per_cm2": {"Dy": 1.81, "La": 5.44}, "method": "Learned potentials made this structure. NEP89 quenched the two films, and PET-MAD relaxed them, and then, with every mass set to 25 u, melted the middle of the stack at 5000 K, held it at 3200 K for 4.5 ps, cooled it to 1400 K in 9 ps and then to 100 K, and relaxed it. r²SCAN in our DFT code at 500 eV (PAW, Γ point, dipole correction) then relaxed it for up to 12 steps, towards 0.12 eV/Å. Atoms tagged 0 stayed where the potentials put them, and those tagged 2 moved as one body. The undoped stacks' and crystalline oxides' values were calculated beforehand in our DFT code, with the same PAW files. A threshold shift is the vacuum step of a blank, which is the same stack with a layer of HfO₂, less this stack's. The learned potential is poor for open 4f shells, so it melted Y in place of Dy, and only the DFT relaxation tells the two apart. There Dy is trivalent, with its 4f electrons held in the core, so their levels are left out of the gap.", "check_against_measurements": "This method missed its check: for six elements, differences between mean shifts were 0.32 V off, where 0.25 was allowed and predicting no change gives 0.44. That supports a large change's direction, and not its size. The other quantities are unchecked. Measured with Dy alone, in other stacks: about −0.25 V from a 1 nm cap, of which an unknown share reached the interface (Van Elshocht et al., Journal of Vacuum Science and Technology B 27, 209, 2009).", "limits": "There is no silicon channel, gate metal or fixed charge, and the layer was put at the interface by hand. The potentials have no explicit long-range electrostatics. PET-MAD's energies favour large dipoles more than r²SCAN's do, so it probably exaggerates differences between layers. The slab's free faces can set its gap. The melt's height is fixed by an assumed volume for each oxide, which the added thickness mostly repeats.", "note": "This is one small glass. Its step scatters from glass to glass by 0.6 to 1.2 V, depending on the layer, so only the mean of many is a prediction. A state's shares are as our DFT code divides it among the atoms, and another division would give other shares.", "caution": "Some of these results are doubtful; see the notes after them.", "zero_of_the_shifts": "The blank only adds HfO₂ to HfO₂, which should shift nothing, yet its vacuum step lies 0.26 ± 0.05 V from that of the stack with no layer, for an unknown cause. So the zero of these shifts is unsure by about that much, and those from the blank were mostly more negative than the measured ones.", "threshold_shift_of_all_cells_V": {"mean": -0.62, "standard_error": 0.06, "cells": 127, "mean_from_the_stack_with_no_layer": -0.359}, "r2SCAN": {"vacuum_step_hafnia_less_silica_eV": -0.279, "slab_gap_eV": 3.573, "highest_filled_state_shares": {"O": 0.95, "Si": 0.02, "Hf": 0.01, "La": 0.01, "Dy": 0.0}, "lowest_empty_state_shares": {"O": 0.52, "Si": 0.47, "Hf": 0.0, "La": 0.01, "Dy": 0.0}, "threshold_shift_V": -0.689, "largest_force_left_eV_per_angstrom": 1.434, "dopants": {"Dy": {"effective_coordination_number": 6.38, "oxygen_bond_angstrom": 2.339, "share_of_its_oxygens_on_Si": 0.5, "share_of_its_oxygens_on_Hf": 0.43}, "La": {"effective_coordination_number": 5.89, "oxygen_bond_angstrom": 2.486, "share_of_its_oxygens_on_Si": 0.43, "share_of_its_oxygens_on_Hf": 0.61}}, "Si_O_Si_bridges": 43, "oxygens_on_one_Si": 11, "O_O_bonds": 0}, "structure_from_the_learned_potentials": {"cell_angstrom": [10.5, 10.5, 30.0], "elements": "O O O Si O O Si O O Si Si Si O O Si Si O Si O Si O Si Si Si O O Si O Si O O O Si Si O O Si O O Si O O Si O O O O O O O O O O Si O Si Si O O Si O O O O O O O O Si O O O O Hf Hf O O O O O O O O Hf Hf O O Hf O O O Hf O O O O Hf Hf O O O O Hf O Hf O O O Hf O Hf Hf O O O O O Hf Hf Hf O O O Hf Hf O O Hf O Hf O O O Hf O Hf O O O O Hf O Hf O O O La O O O O La O Dy O La Dy O O O La La La O", "tags": "01101111001111000100001000001101110101111011110100001100111001111000101021211221222121121211111111222211122221221211122112212211122222112112221111111111111111111111", "positions_angstrom": [[9.99, 1.163, 5.581], [8.047, 2.377, 13.096], [4.309, 8.388, 13.7], [6.334, 0.602, 7.371], [10.184, 7.899, 9.47], [0.909, 2.223, 10.646], [0.757, 4.924, 12.059], [0.507, 9.052, 11.481], [8.33, 4.993, 8.074], [7.31, 4.896, 9.338], [0.236, 1.481, 9.386], [4.269, 7.713, 10.051], [8.472, 9.516, 10.7], [1.733, 4.926, 10.758], [10.016, 8.405, 7.962], [2.273, 7.023, 7.191], [2.165, 5.665, 6.293], [8.383, 5.967, 11.802], [5.89, 4.426, 8.658], [10.462, 2.546, 6.37], [2.137, 4.033, 8.363], [7.879, 7.685, 6.148], [4.419, 1.598, 12.964], [8.198, 4.75, 6.457], [9.816, 9.944, 7.461], [5.176, 10.099, 6.819], [4.969, 8.501, 7.041], [7.59, 0.715, 6.353], [7.095, 2.594, 11.778], [7.577, 6.142, 10.337], [8.616, 7.689, 7.586], [6.993, 1.125, 11.081], [1.466, 1.861, 12.222], [9.638, 8.418, 10.866], [2.608, 6.528, 8.716], [7.408, 3.666, 10.563], [9.007, 10.452, 6.136], [2.187, 0.306, 11.708], [4.081, 6.032, 10.319], [7.888, 0.364, 10.012], [2.833, 8.606, 10.302], [3.49, 7.952, 6.597], [5.308, 9.126, 12.651], [9.076, 7.469, 12.014], [9.188, 1.24, 9.763], [4.928, 4.449, 19.165], [8.546, 9.016, 5.384], [0.892, 3.498, 12.804], [6.987, 0.029, 8.736], [0.841, 7.789, 7.241], [8.214, 6.169, 5.614], [1.482, 3.083, 6.01], [7.581, 5.646, 13.12], [4.189, 4.092, 17.648], [6.249, 7.796, 6.303], [5.566, 3.624, 7.259], [2.727, 5.203, 9.576], [4.724, 0.148, 12.334], [1.086, 0.037, 9.297], [2.477, 4.132, 6.778], [10.492, 2.224, 7.953], [5.607, 2.727, 12.526], [5.272, 3.252, 16.814], [5.22, 8.269, 11.226], [4.622, 1.514, 14.581], [5.664, 2.043, 7.571], [4.088, 3.887, 6.63], [4.992, 8.235, 8.63], [1.747, 9.789, 10.591], [6.736, 4.058, 6.21], [0.44, 1.183, 13.326], [9.41, 3.754, 6.027], [3.521, 0.491, 22.602], [8.842, 0.512, 20.529], [2.109, 5.747, 23.087], [7.529, 2.02, 20.854], [2.547, 7.761, 18.728], [8.73, 2.249, 24.566], [8.732, 9.245, 24.568], [2.136, 0.22, 18.858], [0.994, 0.498, 22.801], [6.245, 3.999, 22.802], [0.672, 9.248, 24.613], [6.625, 5.984, 18.87], [10.026, 0.497, 24.194], [1.183, 4.104, 19.341], [8.132, 4.017, 15.448], [2.11, 9.247, 23.087], [10.331, 9.516, 17.522], [8.731, 5.749, 24.569], [5.328, 9.284, 17.444], [1.125, 2.221, 18.303], [7.713, 0.123, 18.803], [2.601, 5.829, 20.945], [7.464, 6.048, 20.838], [2.207, 9.173, 20.921], [10.095, 5.16, 18.15], [0.886, 10.106, 15.921], [8.773, 7.492, 22.609], [3.48, 9.245, 24.56], [8.774, 0.493, 22.61], [0.671, 2.248, 24.614], [0.934, 8.904, 19.126], [10.339, 6.942, 19.366], [2.955, 4.015, 20.247], [6.246, 0.5, 22.801], [3.52, 3.995, 22.604], [0.992, 3.997, 22.799], [4.773, 7.497, 24.188], [9.933, 6.103, 16.519], [7.361, 9.248, 23.094], [2.108, 2.248, 23.086], [7.517, 9.265, 20.978], [5.919, 2.248, 24.615], [5.026, 0.832, 19.213], [0.268, 9.016, 14.398], [10.108, 1.496, 19.372], [4.773, 0.496, 24.187], [10.026, 3.997, 24.193], [3.45, 0.394, 20.419], [2.526, 2.186, 20.913], [0.995, 7.497, 22.8], [6.246, 7.499, 22.803], [3.525, 7.596, 20.51], [4.773, 3.997, 24.188], [5.92, 5.747, 24.616], [4.716, 9.294, 20.741], [8.285, 10.254, 16.812], [3.424, 5.353, 17.087], [7.36, 2.249, 23.093], [3.478, 2.246, 24.557], [3.48, 5.749, 24.558], [0.673, 5.746, 24.613], [10.025, 7.497, 24.193], [8.042, 8.855, 15.56], [8.771, 7.586, 20.511], [3.522, 7.493, 22.602], [9.524, 0.743, 15.608], [10.038, 9.294, 20.495], [8.77, 3.996, 22.61], [7.36, 5.748, 23.095], [5.92, 9.25, 24.615], [6.114, 9.304, 19.292], [7.609, 7.799, 18.814], [3.179, 2.93, 18.301], [6.823, 9.273, 13.13], [8.851, 10.116, 13.475], [2.653, 9.135, 16.037], [6.939, 1.213, 16.453], [5.071, 7.282, 19.274], [1.172, 6.108, 13.054], [6.904, 2.475, 18.678], [3.026, 2.325, 12.622], [4.098, 7.47, 17.053], [8.17, 4.671, 18.521], [2.072, 8.118, 13.379], [6.527, 2.796, 14.901], [10.493, 3.383, 17.172], [1.692, 1.39, 16.439], [9.713, 5.052, 11.532], [7.953, 6.423, 15.37], [10.104, 3.02, 14.813], [4.118, 0.686, 16.72], [6.121, 6.274, 16.953]]}, "structure_after_r2SCAN": {"cell_angstrom": [10.5, 10.5, 30.0], "elements": "O O O Si O O Si O O Si Si Si O O Si Si O Si O Si O Si Si Si O O Si O Si O O O Si Si O O Si O O Si O O Si O O O O O O O O O O Si O Si Si O O Si O O O O O O O O Si O O O O Hf Hf O O O O O O O O Hf Hf O O Hf O O O Hf O O O O Hf Hf O O O O Hf O Hf O O O Hf O Hf Hf O O O O O Hf Hf Hf O O O Hf Hf O O Hf O Hf O O O Hf O Hf O O O O Hf O Hf O O O La O O O O La O Dy O La Dy O O O La La La O", "tags": "01101111001111000100001000001101110101111011110100001100111001111000101021211221222121121211111111222211122221221211122112212211122222112112221111111111111111111111", "positions_angstrom": [[9.99, 1.163, 5.581], [7.975, 2.812, 12.944], [4.023, 8.662, 13.824], [6.334, 0.602, 7.371], [10.137, 7.936, 9.496], [0.901, 2.314, 10.53], [0.657, 5.062, 11.972], [0.555, 8.991, 11.563], [8.33, 4.993, 8.074], [7.31, 4.896, 9.338], [0.26, 1.448, 9.345], [4.184, 7.741, 10.072], [8.477, 9.481, 10.75], [1.452, 5.224, 10.598], [10.016, 8.405, 7.962], [2.273, 7.023, 7.191], [2.165, 5.665, 6.293], [8.231, 6.006, 11.818], [5.89, 4.426, 8.658], [10.462, 2.546, 6.37], [2.137, 4.033, 8.363], [7.879, 7.685, 6.148], [4.51, 1.886, 12.674], [8.198, 4.75, 6.457], [9.816, 9.944, 7.461], [5.176, 10.099, 6.819], [4.969, 8.501, 7.041], [7.59, 0.715, 6.353], [7.156, 2.696, 11.552], [7.48, 6.133, 10.348], [8.616, 7.689, 7.586], [7.197, 1.095, 11.175], [1.572, 2.047, 12.038], [9.679, 8.408, 10.95], [2.608, 6.528, 8.716], [7.619, 3.587, 10.294], [9.007, 10.452, 6.136], [2.184, 0.392, 11.675], [4.005, 6.029, 10.374], [7.938, 0.297, 9.989], [2.797, 8.66, 10.156], [3.49, 7.952, 6.597], [5.146, 9.186, 12.751], [9.002, 7.447, 12.047], [9.22, 1.173, 9.726], [4.776, 6.009, 18.461], [8.546, 9.016, 5.384], [1.023, 3.662, 12.628], [6.987, 0.029, 8.736], [0.841, 7.789, 7.241], [8.214, 6.169, 5.614], [1.482, 3.083, 6.01], [7.269, 5.686, 13.035], [4.067, 5.549, 16.959], [6.249, 7.796, 6.303], [5.566, 3.624, 7.259], [2.659, 5.228, 9.588], [4.876, 0.325, 12.439], [1.061, 0.003, 9.344], [2.477, 4.132, 6.778], [10.492, 2.224, 7.953], [5.601, 2.939, 11.95], [5.115, 4.652, 16.113], [5.028, 8.348, 11.308], [4.708, 2.284, 14.214], [5.664, 2.043, 7.571], [4.088, 3.887, 6.63], [4.992, 8.235, 8.63], [1.749, 9.774, 10.658], [6.736, 4.058, 6.21], [0.655, 1.474, 13.295], [9.41, 3.754, 6.027], [3.396, 2.016, 22.042], [8.694, 2.068, 20.007], [1.984, 7.272, 22.526], [7.469, 3.588, 20.23], [2.462, 9.211, 18.175], [8.605, 3.774, 24.006], [8.607, 10.77, 24.007], [2.09, 1.682, 18.306], [0.869, 2.023, 22.241], [6.12, 5.524, 22.242], [0.547, 10.774, 24.053], [6.516, 7.522, 18.392], [9.901, 2.022, 23.634], [1.157, 5.633, 18.74], [7.949, 4.869, 15.532], [1.985, 10.772, 22.527], [10.165, 10.871, 17.059], [8.606, 7.274, 24.009], [5.278, 10.726, 16.929], [1.056, 3.608, 17.855], [7.622, 1.641, 18.314], [2.526, 7.312, 20.383], [7.357, 7.562, 20.281], [2.09, 10.677, 20.375], [10.14, 6.61, 17.619], [0.727, 11.245, 15.286], [8.648, 9.017, 22.049], [3.355, 10.77, 24.0], [8.649, 2.018, 22.05], [0.546, 3.773, 24.054], [0.835, 10.354, 18.601], [10.24, 8.411, 18.794], [2.931, 5.533, 19.647], [6.121, 2.025, 22.241], [3.395, 5.52, 22.043], [0.867, 5.522, 22.238], [4.648, 9.022, 23.628], [10.281, 7.275, 15.817], [7.236, 10.774, 22.534], [1.983, 3.774, 22.526], [7.386, 10.768, 20.443], [5.794, 3.773, 24.055], [4.892, 2.264, 18.685], [-0.101, 9.62, 14.325], [10.133, 2.94, 19.012], [4.648, 2.022, 23.627], [9.901, 5.522, 23.632], [3.341, 1.893, 19.91], [2.424, 3.717, 20.298], [0.87, 9.022, 22.24], [6.122, 9.024, 22.243], [3.417, 9.094, 19.94], [4.648, 5.522, 23.627], [5.795, 7.272, 24.055], [4.582, 10.794, 20.265], [8.116, 11.327, 16.489], [3.274, 6.772, 16.294], [7.235, 3.774, 22.533], [3.353, 3.771, 23.997], [3.355, 7.274, 23.998], [0.548, 7.271, 24.053], [9.9, 9.022, 23.632], [7.799, 9.825, 15.358], [8.685, 9.12, 19.946], [3.397, 9.018, 22.042], [9.256, 1.658, 15.085], [9.924, 10.767, 19.958], [8.646, 5.521, 22.05], [7.236, 7.273, 22.535], [5.795, 10.775, 24.054], [5.967, 10.87, 18.83], [7.521, 9.377, 18.25], [3.07, 4.397, 17.652], [6.67, 9.012, 13.26], [8.558, 10.678, 13.258], [2.526, 10.435, 15.55], [6.88, 2.46, 15.994], [5.019, 8.816, 18.784], [0.872, 6.143, 13.152], [7.197, 4.039, 17.65], [3.142, 2.52, 12.13], [4.117, 8.922, 16.341], [8.17, 6.414, 17.821], [1.482, 8.021, 14.28], [6.406, 3.925, 14.275], [10.19, 4.648, 16.861], [1.296, 2.671, 15.957], [9.529, 5.016, 11.701], [7.778, 7.389, 15.009], [9.971, 3.903, 14.61], [3.948, 2.099, 16.379], [6.026, 7.634, 16.435]]}, "notes_on_the_results": {"known_limit": "Where our DFT code holds a lanthanide's 4f shell in the core, it uses pslibrary's PAW files with an added f projector. That projector was set by agreement with VASP, so a repeat in VASP isn't wholly independent. "}, "run_times": ["melt and quench of 2 cells with the learned potential PET-MAD, 64 runs (164 atoms): 2,838 to 6,521 s each on 4 vCPUs (AMD EPYC, Intel Xeon).", "r²SCAN relaxation in our DFT code, 127 runs (164 atoms): 148 to 838 s each on 16 vCPUs (AMD EPYC, Intel Xeon).", "HSE06 single point in our DFT code, 4 runs (164 atoms): 502 to 893 s each on 16 vCPUs (AMD EPYC, Intel Xeon)."]}